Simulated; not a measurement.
{"formula": "Cd3Zn2TeSe4", "space_group": "Imm2", "property": "large polarons", "method": {"name": "r²SCAN+rVV10, by Fröhlich's model and Feynman's solution of it, from the band masses, the Born charges and the vibrations at Γ, with the response to a field in r²SCAN", "program": "dft", "known_error": "In our tests on six simple semiconductors and halides, the electrons' coupling lay within 20% of the value that follows from measurements in five (listed by Devreese, arXiv:cond-mat/0004497) and was half of it in CuCl (whose measured phonon we took from memory), and holes, edges of d or f bands and compounds of Pb, Bi or Po weren't tested."}, "notes": ["Spin–orbit coupling is left out. Where an edge is made of the levels of Te or Se, other than s levels, it can change that carrier's mass severalfold, and the other values change with the mass.", "Masses are in electron masses, at the polar phonons' energy from each band edge, and α is the Fröhlich coupling. The model leaves out short-range forces, which can trap a carrier whatever its α.", "Here k is in the reciprocal vectors of the cell that is given.", "The remaining notes are on the crystal's structure and ground state.", "Without spin–orbit coupling, a narrow gap in r²SCAN+rVV10 of a compound of Sb, Te, Hg or Tl can be too wide as well as too narrow."], "caution": "Some of these results are doubtful; see the notes after them.", "values": {"electron_frohlich_coupling": 0.349, "electron_polaron_binding_meV": 9.0, "electron_polaron_mass_m_e": 0.11, "hole_frohlich_coupling": 1.05, "hole_polaron_binding_meV": 28, "hole_polaron_mass_m_e": 0.65, "mean_longitudinal_polar_phonon_meV": 26}, "structure": {"cell": {"a": 4.215, "b": 21.477, "c": 5.929}, "sites": [["Cd", "2a", 0, 0, 0], ["Cd", "4d", 0, 0.3863, 0.0332], ["Zn", "4d", 0, 0.2042, 0.0311], ["Te", "2b", 0, 0.5, 0.804], ["Se", "4d", 0, 0.1101, 0.8001], ["Se", "4d", 0, 0.2904, 0.7558]], "relaxed_in": "r²SCAN+rVV10", "starting_structure": "a calculated one, made by putting other elements into a structure from the Materials Project or the Crystallography Open Database and relaxing it with the learned potential PET-OMat"}, "ground_state": {"method": "r²SCAN+rVV10", "program": "dft", "energy_above_hull_meV_per_atom": 29, "magnetic_order": "none"}, "notes_on_the_results": {"notes": ["ε∞ is 6.86 and ε₀ is 10.2, and 1/ε∞ − 1/ε₀, as a mean over directions, is 0.0479. The longitudinal polar modes that screen most lie between 22 and 28 meV.", "Electrons, at Γ: the conductivity mass is 0.10, and α uses ⟨√m⟩² = 0.10. Summed over the polar modes, α is 0.35, and with a mean phonon of 26 meV the length √(ħ/2mω) is 38.5 Å. The polaron is bound by 9.0 meV, and its mass is 0.11.", "Holes, at the zone-boundary point k = (0, 1, 0): the conductivity mass is 0.48, and α uses ⟨√m⟩² = 0.93. Summed over the polar modes, α is 1.05, and with a mean phonon of 26 meV the length √(ħ/2mω) is 12.6 Å. The polaron is bound by 27.7 meV, and its mass is 0.65. With the band's anisotropy, the coupling adds to the polaron's mass, to first order, as α = 1.72 would in a round band. By direction and band, the masses run from about 0.20 to 30 or more, so one mass stands for them only roughly. The band is no ellipsoid, and by a rough estimate its warping could change the polaron's mass by a tenth to a fifth. At Γ the valence bands are within 0.02 eV of this edge, which a parabola with that conductivity mass wouldn't be, so the holes' values are rough.", "Each band within 0.12 eV of an edge is calculated out to 0.4 Å⁻¹ from it, and interpolated smoothly between the calculated directions. The conductivity mass is from the carriers' mean squared speed in those bands, by Boltzmann's weights. Their kT is set to two fifths of the phonons' energy, so that a parabolic band's current would be carried at that energy.", "For the coupling and the range of masses, a band is taken as a parabola in each direction, which understates α and the polaron's mass where it flattens further out. Where it doesn't reach the phonons' energy, the parabola is fitted where it comes nearest to that, and is rough. In the coupling, a split-off band counts by its Boltzmann factor at 300 K, or is left out if it's over 0.04 eV away and flat in some direction. A polaron's mass is the conductivity mass times the factor that Feynman's whole solution gives for the ellipsoid that best fits its band.", "With so narrow a calculated gap, ε∞ and a light band's mass can be far off, and the polarons' values with them."]}, "run_times": {"this_property": ["r²SCAN+rVV10 finite-difference Γ-point phonons with their ground state (10 atoms, 80 k-points): 1.9 min on 16 vCPUs (AMD EPYC).", "r²SCAN DFPT permittivity and Born charges with their ground state (10 atoms, 80 k-points, further k-points of its own for the field's response): 2.6 min on 4 vCPUs (Intel Xeon 6975P-C).", "r²SCAN+rVV10 single point with band energies (10 atoms, 80 k-points, bands at 56 k-points): 9 s on 16 vCPUs (AMD EPYC).", "r²SCAN+rVV10 single point with band energies, 2 runs (10 atoms, 80 k-points): 31 s (bands at 56 k-points) and 2.2 min (bands at 169 k-points) on 4 vCPUs (Intel Xeon).", "Together these used 55 vCPU-minutes."]}}